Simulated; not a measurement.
{"subject": "A step of wet etching: the In–N bond of In(OH)₂(H₂O)–NHIn(OH)₂(H₂O), attacked in water by HF₂⁻, with 3 further water molecules", "context": "The cluster is a free molecule that stands for one site of InN, with no lattice to hold it. A metal starts with at most four neighbours here, fewer than it has in many solids, and so may react far more easily than its film. Its levels include its uptake of water, which is taken to be fast, so they aren't like for like with a nonmetal's. It can take up only the case's own few waters, which it shares with any second metal, so it may still have too few. The etchant is met in buffered and dilute HF. Clusters and etchants are crossed systematically, so this needn't be a workable etch, and one step's rate isn't a film's etch rate.", "cluster_smiles": "[OH][In]([OH])(<-[OH2])[NH:2][In:1]([OH])([OH])<-[OH2]", "etchant_smiles": "[F-:3].F", "numbered_atoms": "1 is the centre, 2 leaves it, and 3 or an atom like it attacks. Protons on N, O, S and halogens are free to move, so the names are of the starting forms.", "total_charge": -1, "method": {"search": "A learned potential (OrbMol-v2), with a correction for the solvent that we fitted to DFT, searched at random for the complexes, intermediates and saddles, with protons passing directly or by way of the other molecules. It kept only paths on which the named etchant breaks the named bond, though a water may bind the centre too, and which leave the cluster's other bonds whole. So an attack by another of the molecules, on another bond or on a capping group may be faster. It also left out structures with a further bridge to a metal, which can be much lower. Most of that search ran on a quicker network that we taught to copy the potential, which then refined the lowest. A second search tried more of the waters on each metal, and other ways of sharing them and their protons, at the minima and saddles of the likelier paths, and a third did so again at those that then seemed to decide the barrier. DFT converged those that seemed clearly lower, and ωB97M-V chose among them. B3LYP-D4 binds each of a metal's ligands about 10 kJ/mol more weakly than ωB97M-V. That, and its liking for H₃O⁺, were then allowed for in choosing those forms, the paths and the side wells. All structures are closed shells, so no path by way of radicals, or of the solid's own electrons and holes, was searched.", "structures_and_vibrations": "B3LYP-D4 in PySCF, in a C-PCM continuum of water with SMD's radii (but at least 2 Å for metals), then converged the lowest candidates, followed each saddle downhill to both its ends by relaxations in short steps, and gave the vibrations, by differences of its forces. Its basis is def2-SVP on H to F, and def2-TZVP on heavier atoms without the main groups' f functions, with diffuse functions on N, chalcogens and halogens. Every structure, vibration and energy here is from DFT or beyond. ", "energies": "Final energies are single points by PySCF, in the def2-TZVPD basis with density fitting, in SMD's continuum of water at 25 °C, with SMD18's radii for Br and I and at least 2 Å for each metal. Elements past Kr have def2's scalar-relativistic core potentials, and there is no other relativity, no spin–orbit coupling and no counterpoise correction. The second continuum is C-PCM, with 1.2 times the van der Waals radii (1.32 Å for H, and at least 2.4 Å for metals) and no surface tensions. The values in a vacuum are on the same structures. There most ions with two or more negative charges don't bind their last electrons, which only the basis holds in. CCSD(T) is a composite estimate of its basis limit in a vacuum, with ωB97M-V's solvation energy added: Hartree–Fock in quadruple zeta, MP2's correlation extrapolated from triple and quadruple zeta (both by PySCF), and Psi4's DLPNO-CCSD(T) less its local MP2 in triple zeta, with its normal cut-offs, but for a tight one on pairs and looser ones on triples. The bases are jun-cc-pV(n+d)Z for H, B to F and Al to Cl, cc-pwCVnZ for the d block, and aug-cc-pwCVnZ less its highest diffuse shell for the heavier p block, with core potentials from Cu on. The d block's outer cores and the heavier p block's d shells are correlated, and other cores are frozen. On 14 small reactions of ours, the local approximation was 0.014 eV (0.6% of their mean size) from canonical CCSD(T) on average, and at most 0.04 eV (3%), and bound every complex a little too weakly.", "charges_and_bond_orders": "Charges, Wiberg's bond orders (both in intrinsic atomic orbitals) and frontier levels are ωB97M-V's in SMD. Atoms are numbered by their lines in that point's own structure, and angles are in degrees.", "free_energies": "A free energy adds to each method's energy the zero-point and thermal terms of a rigid rotor and harmonic oscillator, with Grimme's free-rotor entropy for soft modes, at 1 mol/L. Each state is the lowest arrangement that was found for it, with no symmetry number or entropy of conformers, so values are for one bond. Changes of conformer and of hydrogen bonds, the moves of protons away from an intermediate's centre or within the reactants' and products' complexes, and a metal's uptake of water are all taken to be fast.", "barriers_and_rates": "The barrier is the largest rise in free energy along the path, from the separate reactants, their complex, or any intermediate that is reached before that rise's top. B3LYP-D4, with estimated thermal terms, judges which minima off the path are so reached. But where such a minimum seemed deep enough to raise the barrier, and its way in lay within about 30 kJ/mol of that top, ωB97M-V at 25 °C settles it for all methods. Every method's barrier is along the path that is lowest by ωB97M-V, which needn't be its own lowest. Rates are Eyring's, with no tunnelling or recrossing. The continuum is that of pure water at 25 °C at every temperature, which is a rough stand-in for a hot or concentrated bath, and its own entropy is counted in the energy. Bringing molecules together costs a gas's entropy here, so a barrier from the separate reactants probably grows too fast with temperature, by roughly 15 kJ/mol in 100 K, and these rates give no reliable activation energy."}, "known_errors": "These calculations missed their check against measurements, in every method. On 31 measured rates of molecules in water, ωB97M-V's barriers are 13 kJ/mol (17%) off on average, which is over a hundredfold in rate. It orders 49 of 53 clearly different pairs of molecules' rates rightly, but its differences are about as far off as the measured ones are large. Against 19 etch rates of Si, Ge and their compounds, each taken as one site's barrier, it's 27 kJ/mol (30%) off, and orders only 16 of 21 clear pairs rightly, so it doesn't predict selectivities. Its 22 activation energies are 30 kJ/mol (51%) too low on average. No molecule tested an oxidation, fluoride's attack on Si, or any bond of Si or Ge but Si–O, and nothing tested HfO₂, ZrO₂, a low-k film or any III–V compound but AlN. For metals, ωB97M-V's barriers are 15 kJ/mol (29%) too low on average for eight exchanges on dissolved Al and Ga. Against nine etch rates of metals' oxides they are 44 (54%) too low, and order only 8 of 14 clear pairs rightly. In our own tests, three new searches in place of the one, with an earlier and less thorough way of following them up, moved 102 barriers by 4 kJ/mol (6%) on average, 13 of them by over 10, and by at most 26. Converging and vibrating the structures again in a triple-zeta basis on every atom moved 21 smaller cases' barriers by 1.2 kJ/mol (1.4%) on average, and by at most 4. The forces leave out the grid's response. Adding it, on a finer grid, moved 34 structures' free energies by 0.3 kJ/mol on average (0.4% of a typical barrier), and by at most 3.", "separate_reactants": {"about": "The zero of every level is the cluster alone at 1 mol/L, and the etchant together with its waters at 1 mol/L, each in the continuum. The cluster's form has NH₂(In)(In) and OH(In) in place of the named form's NH(In)(In) and OH₂(In), since none was found that is clearly lower by ωB97M-V. Its metal has taken up no more water there, so the other levels include any that it then binds. The etchant's waters are arranged as in a further search, for forms with fewer hydrogen bonds, whose softer vibrations lower the free energy. ", "cluster": {"centre": "In6", "centre's_charge": 1.61, "centre's_neighbours": [{"atoms": "In6–N5", "group": "NH₂(In), which leaves", "length_ang": 2.187, "bond_order": 0.46, "charge": -1.01, "hydrogen_bonds_accepted": 0}, {"atoms": "In6–O7", "group": "OH", "length_ang": 2.103, "bond_order": 0.48, "charge": -0.92, "hydrogen_bonds_accepted": 1, "angle_from_the_leaving_atom": 97}, {"atoms": "In6–O8", "group": "OH", "length_ang": 2.077, "bond_order": 0.54, "charge": -0.97, "hydrogen_bonds_accepted": 1, "angle_from_the_leaving_atom": 99}, {"atoms": "In6–O9", "group": "OH", "length_ang": 2.053, "bond_order": 0.62, "charge": -0.98, "hydrogen_bonds_accepted": 0, "angle_from_the_leaving_atom": 119}], "highest_filled_eV": -10.499, "lowest_empty_eV": -0.056}, "etchant_with_its_waters": {"molecules": "HF₂⁻ + 3 H₂O", "highest_filled_eV": -11.33, "imaginary_modes_counted_as_real_per_cm": ["52i"]}}, "mechanism": "binding first: the metal takes a new group, beside its waters or in place of one, and the bond breaks afterwards", "lowest_path_found": [{"point": "the reactants' complex", "molecules": "In₂H₁₆NO₉⁺ + 2 F⁻", "free_energy_at_25_C_kJ_per_mol": {"ωB97M-V": -38.5, "PBE0-D3(BJ)": -27.0, "r²SCAN-D4": -55.4, "LC-ωPBE-D3(BJ)": -29.3, "ωB97M-V in C-PCM": -64.9}, "energy_without_thermal_terms_by_ωB97M-V_kJ_per_mol": -134.1, "centre": "In6", "centre's_charge": 1.53, "centre's_neighbours": [{"atoms": "In6–N5", "group": "NH₂(In), which leaves", "length_ang": 2.226, "bond_order": 0.41, "charge": -1.01, "hydrogen_bonds_accepted": 0}, {"atoms": "In6–O7", "group": "OH", "length_ang": 2.143, "bond_order": 0.44, "charge": -0.94, "hydrogen_bonds_accepted": 1, "angle_from_the_leaving_atom": 94}, {"atoms": "In6–O8", "group": "OH₂", "length_ang": 2.312, "bond_order": 0.27, "charge": -0.79, "hydrogen_bonds_accepted": 0, "angle_from_the_leaving_atom": 87}, {"atoms": "In6–O9", "group": "OH₂", "length_ang": 2.314, "bond_order": 0.27, "charge": -0.78, "hydrogen_bonds_accepted": 0, "angle_from_the_leaving_atom": 92}, {"atoms": "In6–O12", "group": "OH₂", "length_ang": 2.294, "bond_order": 0.28, "charge": -0.77, "hydrogen_bonds_accepted": 0, "angle_from_the_leaving_atom": 169}, {"atoms": "In6–O13", "group": "OH", "length_ang": 2.105, "bond_order": 0.53, "charge": -1.03, "hydrogen_bonds_accepted": 0, "angle_from_the_leaving_atom": 96}]}, {"point": "saddle 1", "what": "Between the two ends of its descents, In6–F10 forms.", "unstable_mode_per_cm": "109i", "that_mode_mostly_changes": ["In6–F10"], "free_energy_at_25_C_kJ_per_mol": {"ωB97M-V": -6.4, "PBE0-D3(BJ)": 0.8, "r²SCAN-D4": -23.9, "LC-ωPBE-D3(BJ)": 0.6, "ωB97M-V in C-PCM": -34.7}, "energy_without_thermal_terms_by_ωB97M-V_kJ_per_mol": -98.6, "centre": "In6", "centre's_charge": 1.56, "centre's_neighbours": [{"atoms": "In6–N5", "group": "NH₂(In), which leaves", "length_ang": 2.177, "bond_order": 0.47, "charge": -1.01, "hydrogen_bonds_accepted": 0}, {"atoms": "In6–O7", "group": "OH₂", "length_ang": 2.244, "bond_order": 0.32, "charge": -0.78, "hydrogen_bonds_accepted": 0, "angle_from_the_leaving_atom": 87}, {"atoms": "In6–O8", "group": "OH", "length_ang": 2.055, "bond_order": 0.61, "charge": -0.99, "hydrogen_bonds_accepted": 0, "angle_from_the_leaving_atom": 123}, {"atoms": "In6–O9", "group": "OH₂", "length_ang": 2.269, "bond_order": 0.29, "charge": -0.77, "hydrogen_bonds_accepted": 0, "angle_from_the_leaving_atom": 92}, {"atoms": "In6–F10", "group": "F", "length_ang": 2.808, "bond_order": 0.12, "charge": -0.72, "hydrogen_bonds_accepted": 2, "angle_from_the_leaving_atom": 152}, {"atoms": "In6–O12", "group": "OH₂", "length_ang": 2.181, "bond_order": 0.34, "charge": -0.78, "hydrogen_bonds_accepted": 0, "angle_from_the_leaving_atom": 99}]}, {"point": "intermediate 1", "what": "an intermediate with the bond whole, and a new group other than water on the metal", "molecules": "In₂H₁₂NO₇F + F⁻ + 2 H₂O", "free_energy_at_25_C_kJ_per_mol": {"ωB97M-V": -49.0, "PBE0-D3(BJ)": -38.3, "r²SCAN-D4": -62.3, "LC-ωPBE-D3(BJ)": -37.7, "ωB97M-V in C-PCM": -67.9}, "energy_without_thermal_terms_by_ωB97M-V_kJ_per_mol": -151.1, "centre": "In6", "centre's_charge": 1.56, "centre's_neighbours": [{"atoms": "In6–N5", "group": "NH₂(In), which leaves", "length_ang": 2.224, "bond_order": 0.42, "charge": -1.01, "hydrogen_bonds_accepted": 0}, {"atoms": "In6–O8", "group": "OH", "length_ang": 2.1, "bond_order": 0.54, "charge": -1.02, "hydrogen_bonds_accepted": 0, "angle_from_the_leaving_atom": 101}, {"atoms": "In6–O9", "group": "OH₂", "length_ang": 2.305, "bond_order": 0.27, "charge": -0.76, "hydrogen_bonds_accepted": 0, "angle_from_the_leaving_atom": 165}, {"atoms": "In6–F11", "group": "F", "length_ang": 2.115, "bond_order": 0.38, "charge": -0.7, "hydrogen_bonds_accepted": 1, "angle_from_the_leaving_atom": 95}, {"atoms": "In6–O12", "group": "OH₂", "length_ang": 2.282, "bond_order": 0.28, "charge": -0.77, "hydrogen_bonds_accepted": 0, "angle_from_the_leaving_atom": 87}, {"atoms": "In6–O14", "group": "OH₂", "length_ang": 2.277, "bond_order": 0.29, "charge": -0.76, "hydrogen_bonds_accepted": 0, "angle_from_the_leaving_atom": 93}]}, {"point": "saddle 2", "what": "Between the two ends of its descents, In6–F11 forms.", "unstable_mode_per_cm": "60i", "that_mode_mostly_changes": ["In6–F11"], "free_energy_at_25_C_kJ_per_mol": {"ωB97M-V": -30.9, "PBE0-D3(BJ)": -16.4, "r²SCAN-D4": -44.9, "LC-ωPBE-D3(BJ)": -18.3, "ωB97M-V in C-PCM": -52.8}, "energy_without_thermal_terms_by_ωB97M-V_kJ_per_mol": -133.3, "centre": "In6", "centre's_charge": 1.55, "centre's_neighbours": [{"atoms": "In6–N5", "group": "NH₂(In), which leaves", "length_ang": 2.184, "bond_order": 0.45, "charge": -1.0, "hydrogen_bonds_accepted": 0}, {"atoms": "In6–O8", "group": "OH", "length_ang": 2.122, "bond_order": 0.47, "charge": -0.95, "hydrogen_bonds_accepted": 1, "angle_from_the_leaving_atom": 90}, {"atoms": "In6–O9", "group": "OH", "length_ang": 2.086, "bond_order": 0.55, "charge": -0.95, "hydrogen_bonds_accepted": 1, "angle_from_the_leaving_atom": 154}, {"atoms": "In6–F10", "group": "F", "length_ang": 2.147, "bond_order": 0.36, "charge": -0.71, "hydrogen_bonds_accepted": 1, "angle_from_the_leaving_atom": 88}, {"atoms": "In6–F11", "group": "F", "length_ang": 2.902, "bond_order": 0.09, "charge": -0.67, "hydrogen_bonds_accepted": 3, "angle_from_the_leaving_atom": 68}, {"atoms": "In6–O12", "group": "OH₂", "length_ang": 2.304, "bond_order": 0.27, "charge": -0.76, "hydrogen_bonds_accepted": 0, "angle_from_the_leaving_atom": 100}]}, {"point": "intermediate 2", "what": "an intermediate with the bond whole, and a new group other than water on the metal", "molecules": "In₂H₁₀NO₆F₂⁻ + 3 H₂O", "free_energy_at_25_C_kJ_per_mol": {"ωB97M-V": -59.2, "PBE0-D3(BJ)": -46.9, "r²SCAN-D4": -70.4, "LC-ωPBE-D3(BJ)": -46.9, "ωB97M-V in C-PCM": -87.1}, "energy_without_thermal_terms_by_ωB97M-V_kJ_per_mol": -159.7, "centre": "In6", "centre's_charge": 1.56, "centre's_neighbours": [{"atoms": "In6–N5", "group": "NH₂(In), which leaves", "length_ang": 2.217, "bond_order": 0.43, "charge": -1.0, "hydrogen_bonds_accepted": 0}, {"atoms": "In6–O8", "group": "OH", "length_ang": 2.121, "bond_order": 0.48, "charge": -0.95, "hydrogen_bonds_accepted": 1, "angle_from_the_leaving_atom": 170}, {"atoms": "In6–O9", "group": "OH₂", "length_ang": 2.306, "bond_order": 0.26, "charge": -0.77, "hydrogen_bonds_accepted": 0, "angle_from_the_leaving_atom": 93}, {"atoms": "In6–F10", "group": "F", "length_ang": 2.107, "bond_order": 0.4, "charge": -0.74, "hydrogen_bonds_accepted": 0, "angle_from_the_leaving_atom": 93}, {"atoms": "In6–F11", "group": "F", "length_ang": 2.129, "bond_order": 0.36, "charge": -0.7, "hydrogen_bonds_accepted": 1, "angle_from_the_leaving_atom": 91}, {"atoms": "In6–O12", "group": "OH₂", "length_ang": 2.336, "bond_order": 0.25, "charge": -0.76, "hydrogen_bonds_accepted": 0, "angle_from_the_leaving_atom": 83}]}, {"point": "saddle 3", "what": "Between the two ends of its descents, In6–N5 breaks.", "unstable_mode_per_cm": "127i", "that_mode_mostly_changes": ["N5–In6"], "free_energy_at_25_C_kJ_per_mol": {"ωB97M-V": 1.4, "PBE0-D3(BJ)": 16.0, "r²SCAN-D4": -13.7, "LC-ωPBE-D3(BJ)": 15.2, "ωB97M-V in C-PCM": -29.1}, "energy_without_thermal_terms_by_ωB97M-V_kJ_per_mol": -87.6, "centre": "In6", "centre's_charge": 1.57, "centre's_neighbours": [{"atoms": "In6–N5", "group": "NH₂(In), which leaves", "length_ang": 3.013, "bond_order": 0.11, "charge": -1.03, "hydrogen_bonds_accepted": 1}, {"atoms": "In6–O8", "group": "OH", "length_ang": 2.083, "bond_order": 0.51, "charge": -0.93, "hydrogen_bonds_accepted": 1, "angle_from_the_leaving_atom": 74}, {"atoms": "In6–O9", "group": "OH₂", "length_ang": 2.278, "bond_order": 0.28, "charge": -0.77, "hydrogen_bonds_accepted": 0, "angle_from_the_leaving_atom": 96}, {"atoms": "In6–F10", "group": "F", "length_ang": 2.125, "bond_order": 0.37, "charge": -0.7, "hydrogen_bonds_accepted": 1, "angle_from_the_leaving_atom": 88}, {"atoms": "In6–F11", "group": "F", "length_ang": 2.085, "bond_order": 0.42, "charge": -0.74, "hydrogen_bonds_accepted": 0, "angle_from_the_leaving_atom": 177}, {"atoms": "In6–O12", "group": "OH", "length_ang": 2.094, "bond_order": 0.49, "charge": -0.92, "hydrogen_bonds_accepted": 1, "angle_from_the_leaving_atom": 80}]}, {"point": "the products' complex", "molecules": "InH₉NO₅⁻ + InH₇O₄F₂", "free_energy_at_25_C_kJ_per_mol": {"ωB97M-V": -64.5, "PBE0-D3(BJ)": -39.6, "r²SCAN-D4": -82.9, "LC-ωPBE-D3(BJ)": -52.2, "ωB97M-V in C-PCM": -96.9}, "energy_without_thermal_terms_by_ωB97M-V_kJ_per_mol": -136.4, "centre": "In6", "centre's_charge": 1.59, "centre's_neighbours": [{"atoms": "In6–N5", "group": "NH₃(In), which leaves", "length_ang": 6.501, "bond_order": 0, "charge": -0.81, "hydrogen_bonds_accepted": 0}, {"atoms": "In6–O8", "group": "OH₂", "length_ang": 2.253, "bond_order": 0.29, "charge": -0.78, "hydrogen_bonds_accepted": 0}, {"atoms": "In6–F10", "group": "F", "length_ang": 2.099, "bond_order": 0.4, "charge": -0.75, "hydrogen_bonds_accepted": 0}, {"atoms": "In6–F11", "group": "F", "length_ang": 2.101, "bond_order": 0.4, "charge": -0.75, "hydrogen_bonds_accepted": 0}, {"atoms": "In6–O12", "group": "OH₂", "length_ang": 2.24, "bond_order": 0.29, "charge": -0.78, "hydrogen_bonds_accepted": 0}, {"atoms": "In6–O13", "group": "OH", "length_ang": 2.106, "bond_order": 0.52, "charge": -1.04, "hydrogen_bonds_accepted": 0}, {"atoms": "In6–O14", "group": "OH₂", "length_ang": 2.245, "bond_order": 0.3, "charge": -0.77, "hydrogen_bonds_accepted": 0}]}], "barrier": {"at_25_C_kJ_per_mol": {"ωB97M-V": 60.6, "PBE0-D3(BJ)": 62.8, "r²SCAN-D4": 56.7, "LC-ωPBE-D3(BJ)": 62.1, "ωB97M-V in C-PCM": 58.0}, "range_over_the_methods_kJ_per_mol": 6.1, "that_range_as_percent_of_ωB97M-V's_barrier": 10, "by_ωB97M-V_it_runs": "from intermediate 2 to saddle 3", "its_parts_by_ωB97M-V_kJ_per_mol": {"energy_in_a_vacuum": 85.0, "the_continuum": -13.0, "zero_point_energy": -10.4, "thermal_enthalpy": 0.9, "minus_T_times_entropy": -1.9}, "the_same_rise_by_the_structures'_B3LYP-D4_kJ_per_mol": 69.1}, "rates": [{"celsius": 25, "barrier_by_ωB97M-V_kJ_per_mol": 60.6, "log10_of_the_rate_per_second_with_1_mol_per_L_of_etchant": {"ωB97M-V": 2.2, "PBE0-D3(BJ)": 1.8, "r²SCAN-D4": 2.9, "LC-ωPBE-D3(BJ)": 1.9, "ωB97M-V in C-PCM": 2.6}}, {"celsius": 80, "barrier_by_ωB97M-V_kJ_per_mol": 60.4, "log10_of_the_rate_per_second_with_1_mol_per_L_of_etchant": {"ωB97M-V": 3.9, "PBE0-D3(BJ)": 3.6, "r²SCAN-D4": 4.5, "LC-ωPBE-D3(BJ)": 3.7, "ωB97M-V in C-PCM": 4.3}}], "another_path": {"mechanism": "binding first: the metal takes a new group, beside its waters or in place of one, and the bond breaks afterwards", "points": ["the reactants' complex", "saddle 1", "intermediate 1", {"point": "saddle 4", "what": "Between the two ends of its descents, In6–N5 breaks and H21 moves from O8 to N5.", "unstable_mode_per_cm": "165i", "that_mode_mostly_changes": ["N5–H21", "N5–In6"], "free_energy_at_25_C_kJ_per_mol": {"ωB97M-V": 6.0, "PBE0-D3(BJ)": 19.4, "r²SCAN-D4": -11.1, "LC-ωPBE-D3(BJ)": 20.6, "ωB97M-V in C-PCM": -19.4}, "energy_without_thermal_terms_by_ωB97M-V_kJ_per_mol": -92.4, "centre": "In6", "centre's_charge": 1.58, "centre's_neighbours": [{"atoms": "In6–N5", "group": "NH₂(In), which leaves", "length_ang": 2.911, "bond_order": 0.12, "charge": -1.03, "hydrogen_bonds_accepted": 1}, {"atoms": "In6–O8", "group": "OH₂", "length_ang": 2.259, "bond_order": 0.28, "charge": -0.76, "hydrogen_bonds_accepted": 0, "angle_from_the_leaving_atom": 63}, {"atoms": "In6–O9", "group": "OH", "length_ang": 2.098, "bond_order": 0.5, "charge": -0.92, "hydrogen_bonds_accepted": 1, "angle_from_the_leaving_atom": 82}, {"atoms": "In6–F11", "group": "F", "length_ang": 2.085, "bond_order": 0.42, "charge": -0.73, "hydrogen_bonds_accepted": 0, "angle_from_the_leaving_atom": 84}, {"atoms": "In6–O12", "group": "OH₂", "length_ang": 2.238, "bond_order": 0.31, "charge": -0.77, "hydrogen_bonds_accepted": 0, "angle_from_the_leaving_atom": 89}, {"atoms": "In6–O13", "group": "OH", "length_ang": 2.093, "bond_order": 0.52, "charge": -0.96, "hydrogen_bonds_accepted": 1, "angle_from_the_leaving_atom": 159}], "other_changing_bonds": [{"atoms": "N5–H21", "length_ang": 1.842, "bond_order": 0.09}]}, "the products' complex"], "barrier_at_25_C_kJ_per_mol": {"ωB97M-V": 65.2, "PBE0-D3(BJ)": 66.3, "r²SCAN-D4": 59.3, "LC-ωPBE-D3(BJ)": 67.4, "ωB97M-V in C-PCM": 67.7}}, "net_reaction": {"about": "That bond's reaction with the neutral reagent, between separate molecules in the continuum with no explicit water, each at 1 mol/L but for water, which is pure. The form of [OH][In]([OH])(<-[OH2])[NH][In]([OH])([OH])<-[OH2] that is used has NH₂(In)(In) and OH(In) in place of the named form's NH(In)(In) and OH₂(In), since none was found that is clearly lower by ωB97M-V. The form of [NH2][In]([OH])([OH])<-[OH2] that is used has NH₃(In) and OH(In) in place of the named form's NH₂(In) and OH₂(In), since none was found that is clearly lower by ωB97M-V. Against eight measured equilibria, ωB97M-V's net reactions are 28 kJ/mol (109%) too favourable for the four in which HF replaces a borate's OH, and 6 (47%) off on average for the rest. Against the NBS tables (Wagman et al., J. Phys. Chem. Ref. Data 11, Suppl. 2, 1982), ωB97M-V in SMD hydrates a lone HF 14 kJ/mol (43%) too weakly, and a water 4 kJ/mol (16%) too strongly, which by itself makes the side with HF too high.", "smiles": "F + [OH][In]([OH])(<-[OH2])[NH][In]([OH])([OH])<-[OH2] >> [NH2][In]([OH])([OH])<-[OH2] + [OH][In]([OH])(<-[OH2])[F]", "free_energy_at_25_C_kJ_per_mol": {"ωB97M-V": -48.1, "PBE0-D3(BJ)": -40.7, "r²SCAN-D4": -46.2, "LC-ωPBE-D3(BJ)": -49.3, "CCSD(T)": -46.6, "ωB97M-V in C-PCM": -39.7}, "energy_without_thermal_terms_by_ωB97M-V_kJ_per_mol": -21.3}, "starts_in_the_search": 10224, "series": ["M(OH)₂(H₂O)–NHM(OH)₂(H₂O), in which what changes is the element M", "In(OH)₂(H₂O)–NHIn(OH)₂(H₂O) with each etchant"], "structures_ang": {"the separate cluster": ["O -2.229 1.832 -2.469", "In -0.984 1.252 -0.965", "O -0.206 2.539 0.424", "O -2.220 -0.074 0.320", "N 0.563 -0.207 -1.372", "In 1.303 -1.024 0.517", "O -0.541 -1.756 1.215", "O 1.794 0.762 1.458", "O 2.682 -2.544 0.463", "H -2.648 2.674 -2.230", "H 0.494 2.023 0.883", "H -1.608 -0.803 0.740", "H -2.925 -0.537 -0.162", "H 0.206 -0.956 -1.974", "H -0.545 -1.877 2.176", "H 1.962 0.624 2.402", "H 3.574 -2.164 0.467", "H 1.327 0.236 -1.892"], "the reactants' complex": ["O 4.010 1.799 0.034", "In 2.211 0.814 0.195", "O 2.090 -0.763 1.568", "O 2.783 -0.878 -1.262", "N 0.478 1.118 -1.040", "In -0.963 -0.578 -0.985", "O 0.516 -2.056 -1.457", "O -2.461 0.906 -0.038", "O -0.522 -0.964 1.254", "F -1.128 1.413 2.152", "F -4.397 -0.703 0.358", "O -2.607 -2.126 -0.580", "O -1.788 -0.247 -2.894", "O 1.208 2.254 1.705", "H 3.896 2.722 0.306", "H 2.214 -0.427 2.468", "H -3.404 -1.614 -0.168", "H 3.026 -0.556 -2.144", "H 0.777 1.249 -2.011", "H 1.904 -1.413 -1.383", "H -2.060 1.199 0.825", "H 0.471 -1.014 1.410", "H -0.782 -0.123 1.723", "H 0.479 -2.799 -0.836", "H -3.288 0.374 0.186", "H -2.325 -2.767 0.091", "H -0.002 1.982 -0.776", "H -2.272 -1.036 -3.175", "H 0.262 1.936 1.919", "H 1.674 2.302 2.554"], "saddle 1": ["O -0.016 1.131 -2.092", "In -1.750 0.984 -0.883", "O -1.037 2.537 0.436", "O -3.572 1.734 -1.526", "N -1.487 -0.436 0.761", "In 0.613 -0.886 1.117", "O 0.845 1.279 1.663", "O 1.328 -1.626 2.896", "O 0.372 -3.030 0.414", "F 3.348 -0.548 0.583", "F -1.178 -2.997 -1.502", "O 1.376 -0.670 -0.915", "O 3.441 1.896 1.229", "O -2.286 -0.866 -2.208", "H -0.200 0.797 -2.983", "H -0.742 3.307 -0.072", "H 0.934 0.104 -1.424", "H -3.733 2.583 -1.088", "H -2.004 -1.300 0.580", "H 0.160 1.861 1.166", "H 1.665 -0.889 3.427", "H 0.000 -3.607 1.100", "H -0.289 -3.051 -0.383", "H 1.753 1.641 1.486", "H 3.612 2.415 0.429", "H 2.317 -0.476 -0.643", "H -1.892 -0.036 1.613", "H 3.500 0.929 0.941", "H -3.239 -1.042 -2.207", "H -1.838 -1.737 -1.916"], "intermediate 1": ["O 1.962 1.005 -1.074", "In 0.081 1.393 -1.926", "O -0.735 -0.435 -2.552", "O 0.103 2.789 -3.431", "N -1.182 1.560 -0.185", "In -0.846 -0.029 1.335", "O -3.313 -0.806 -1.583", "O -1.339 0.983 3.107", "O 0.001 -1.753 2.609", "F 2.484 -1.386 2.297", "F -2.728 -0.954 1.064", "O 1.289 0.762 1.491", "O 2.522 -1.610 -0.353", "O -0.185 -1.560 -0.217", "H 2.639 1.631 -1.372", "H -0.358 -0.785 -3.373", "H 1.858 0.023 1.851", "H 0.899 3.336 -3.344", "H -1.052 2.467 0.271", "H -3.122 -0.877 -0.620", "H -2.297 0.939 3.242", "H 1.015 -1.701 2.552", "H -0.221 -1.612 3.543", "H -2.428 -0.683 -1.999", "H 2.631 -1.553 0.630", "H 1.635 0.934 0.568", "H -2.162 1.535 -0.483", "H 2.468 -0.673 -0.660", "H -0.423 -1.272 -1.146", "H 0.804 -1.669 -0.242"], "saddle 2": ["O -1.040 -0.021 2.483", "In -2.186 0.462 0.509", "O -3.872 1.339 1.276", "O -2.361 -1.602 0.259", "N -0.359 1.430 -0.068", "In 0.992 0.135 -1.193", "O -2.601 0.585 -1.778", "O -0.259 0.303 -2.898", "O 2.674 -1.082 -1.397", "F 2.295 1.826 -1.418", "F 1.350 -0.169 1.671", "O 0.028 -1.908 -0.740", "O 2.262 -2.505 0.886", "O 3.007 1.879 1.211", "H -1.098 0.695 3.135", "H -3.772 2.303 1.265", "H -0.896 -1.876 -0.328", "H -2.431 -2.035 1.123", "H 0.133 1.787 0.753", "H -1.731 0.425 -2.292", "H -0.180 -0.470 -3.476", "H 3.454 -0.508 -1.452", "H -0.058 -0.085 2.222", "H -3.226 -0.089 -2.087", "H -0.555 2.239 -0.665", "H 0.618 -2.356 -0.097", "H 2.609 -2.115 0.044", "H 1.943 -1.687 1.345", "H 2.840 1.974 0.247", "H 2.420 1.125 1.463"], "intermediate 2": ["O -0.213 -0.549 2.651", "In -1.769 0.325 1.551", "O -3.511 0.703 2.572", "O -2.203 -0.923 -0.080", "N -0.571 1.865 0.636", "In 1.038 1.129 -0.699", "O 0.779 -1.652 -3.122", "O 2.349 0.149 -2.048", "O 1.238 -0.863 0.445", "F 1.037 2.898 -1.844", "F 2.527 1.830 0.651", "O -0.755 0.302 -1.946", "O 1.756 1.336 3.181", "O -0.300 -2.766 -0.768", "H -0.484 -1.309 3.187", "H -3.309 1.215 3.371", "H -1.397 -0.166 -1.336", "H -3.152 -1.088 -0.181", "H -0.147 2.439 1.371", "H 0.933 -1.793 -4.067", "H 2.653 0.788 -2.709", "H 0.766 -1.602 -0.019", "H 0.798 -0.825 1.342", "H 1.483 -1.000 -2.800", "H -1.164 2.499 0.094", "H -0.389 -0.404 -2.528", "H 2.058 1.523 2.262", "H 1.057 0.651 3.073", "H -1.077 -2.188 -0.559", "H -0.033 -2.523 -1.679"], "saddle 3": ["O -1.645 -1.541 -1.502", "In -1.597 -0.664 0.619", "O -0.275 -2.233 1.081", "O -3.589 -1.177 0.873", "N -0.904 1.170 -0.154", "In 1.744 0.304 -1.302", "O -1.319 -0.047 2.885", "O 2.169 1.131 0.563", "O 1.846 -1.692 -0.209", "F 1.818 2.158 -2.339", "F 3.622 -0.212 -2.047", "O 0.455 -0.626 -2.664", "O -0.801 2.263 -2.860", "O 1.305 0.290 2.901", "H -0.796 -1.221 -1.986", "H 0.999 -1.934 0.332", "H -1.625 -2.510 -1.523", "H -3.851 -1.006 1.789", "H -0.320 1.630 0.549", "H -0.337 0.148 2.965", "H 2.072 2.094 0.518", "H 1.677 0.902 3.552", "H 1.976 -2.421 -0.836", "H -1.771 0.789 3.080", "H -1.728 1.775 -0.237", "H 0.077 0.068 -3.229", "H 0.175 2.383 -2.862", "H -0.918 1.813 -1.991", "H 1.624 0.624 2.004", "H -0.084 -2.254 2.030"], "the products' complex": ["O 1.501 -0.071 -1.249", "In 1.422 -0.246 0.903", "O 0.136 1.446 1.314", "O 3.311 0.663 1.236", "N 1.445 -0.799 3.153", "In -2.419 0.765 -1.836", "O 2.713 -2.301 0.627", "O -0.295 1.481 -2.060", "O -0.218 -1.620 0.647", "F -3.052 2.759 -2.002", "F -4.330 0.052 -1.331", "O -1.500 -1.246 -1.472", "O -2.524 0.265 -3.879", "O -2.155 1.105 0.368", "H 2.362 0.279 -1.520", "H -3.153 0.858 -4.315", "H -2.155 -1.957 -1.540", "H 3.646 1.011 0.397", "H 1.649 -1.790 3.309", "H 3.547 -2.276 1.124", "H 0.466 0.834 -1.718", "H 0.545 -0.604 3.599", "H -0.160 2.316 -1.586", "H 2.244 -3.083 0.960", "H 2.154 -0.263 3.659", "H -0.983 -1.398 -0.564", "H 0.529 2.256 0.957", "H -0.833 -1.551 1.392", "H -1.182 1.280 0.743", "H -2.709 1.835 0.685"], "saddle 4": ["O 2.864 0.400 -3.059", "In -2.095 0.146 0.806", "O -4.070 0.549 1.250", "O -2.114 -1.321 -0.697", "N -0.365 0.987 1.668", "In 1.742 -0.619 0.461", "O -1.677 -1.688 2.185", "O 1.654 1.567 -0.103", "O 0.759 -2.171 1.474", "F 0.323 1.401 -2.301", "F 2.847 -0.005 2.119", "O 0.390 -1.005 -1.279", "O 3.319 -1.142 -0.811", "O -1.865 1.761 -0.904", "H 1.986 0.795 -2.889", "H -4.120 1.275 1.890", "H -0.580 -1.222 -1.060", "H -2.575 -0.985 -1.480", "H -0.203 0.589 2.597", "H -2.227 -2.453 1.955", "H 0.932 1.693 0.566", "H 3.049 -0.148 -2.253", "H 1.276 -2.406 2.259", "H 1.186 1.633 -0.987", "H -0.543 1.983 1.836", "H 0.333 -0.156 -1.795", "H 4.164 -0.915 -0.395", "H -0.718 -1.945 1.936", "H -1.054 1.631 -1.477", "H -2.619 1.772 -1.514"]}, "run_times": ["search by a learned potential (OrbMol-v2) plus a model of solvation (30 atoms): 635 s on 32 vCPUs (Intel Xeon).", "convergence of saddles, with the descents to their ends, by B3LYP-D4 in C-PCM water, in PySCF, 7 runs (30 atoms): 468 to 1,190 s each on 16 vCPUs (AMD EPYC, Intel Xeon).", "relaxation of the lowest candidates by B3LYP-D4 in C-PCM water, in PySCF, 7 runs (30 atoms): 344 to 945 s each on 16 vCPUs (AMD EPYC, Intel Xeon).", "search by a learned potential (OrbMol-v2) plus a model of solvation, 10 runs (11 to 30 atoms): 42 to 1,574 s each on 16 vCPUs (AMD EPYC, Intel Xeon).", "vibrations by B3LYP-D4 in C-PCM water, in PySCF, 9 runs (30 atoms): 770 to 1,301 s each on 32 vCPUs (AMD EPYC, Intel Xeon).", "def2-TZVPD single points in PySCF, in four functionals in SMD water, and in ωB97M-V also in C-PCM and a vacuum, 14 runs (30 atoms): 754 to 1,229 s each on 8 vCPUs (AMD EPYC, Intel Xeon).", "relaxation of the lowest candidates by B3LYP-D4 in C-PCM water, in PySCF (18 atoms): 247 s on 8 vCPUs (AMD EPYC).", "vibrations by B3LYP-D4 in C-PCM water, in PySCF (18 atoms): 403 s on 16 vCPUs (AMD EPYC).", "relaxation of the lowest candidates by B3LYP-D4 in C-PCM water, in PySCF, 8 runs (2 to 12 atoms): 12 to 146 s each on 4 vCPUs (AMD EPYC, Intel Xeon).", "vibrations by B3LYP-D4 in C-PCM water, in PySCF, 6 runs (2 to 12 atoms): 7 to 189 s each on 4 vCPUs (AMD EPYC, Intel Xeon).", "def2-TZVPD single points in PySCF, in four functionals in SMD water, and in ωB97M-V also in C-PCM and a vacuum, 6 runs (2 to 18 atoms): 11 to 525 s each on 4 vCPUs (AMD EPYC, Intel Xeon).", "search by a learned potential (OrbMol-v2) plus a model of solvation, 2 runs (2 to 9 atoms): 11 to 129 s each on 4 vCPUs (AMD EPYC)."]}